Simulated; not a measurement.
{"formula": "Y3Pt2Sn3", "space_group": "P-62m", "property": "Bader charges", "method": {"name": "r²SCAN, with Bader's analysis of the density", "program": "our DFT code", "known_error": "In our tests on over 100 crystals, our DFT code's and VASP's mean charges of an element differed by 0.01 e in the median, and by about 0.3 e at most, in perchlorates, where our DFT code's match a calculation with all the electrons."}, "notes": ["A Bader charge is not an oxidation state: in a salt it's usually smaller, and in an alloy it also counts how the atoms share the space.", "Our own script averages the atoms' charges, and gives any maximum of the density on a bond between two like atoms of a non-metal or metalloid to those atoms.", "Electrons between the atoms, as in an electride, count as an atom's unless the density has a maximum there.", "The values leave out spin–orbit coupling."], "structure": {"cell": {"a": 7.6, "c": 3.754}, "sites": [["Y", "3f", 0.4037, 0, 0], ["Pt", "2d", "1/3", "2/3", 0.5], ["Sn", "3g", 0.7508, 0, 0.5]], "relaxed_in": "r²SCAN", "starting_structure": "a calculated one from the Alexandria database"}, "values": {"mean_charges_e": {"Y": 1.72, "Pt": -1.78, "Sn": -0.53}, "mean_basin_volumes_Å3": {"Y": 15.3, "Pt": 27.4, "Sn": 29.0}}, "ground_state": {"method": "r²SCAN", "program": "our DFT code", "energy_above_hull_meV_per_atom": 67, "magnetic_order": "none"}, "run_times": {"this_property": ["Our DFT code, r²SCAN single point with Bader charges (8 atoms, 637 k-points): 16 s on 4 vCPUs (AMD EPYC)."]}}